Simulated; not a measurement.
{"material": "amorphous Mg₀.₇Al₀.₃O₁.₁₅ on GaN", "family": "amorphous insulators on GaN and silicon carbide", "design": {"channel": "GaN", "host": "Mg", "guest": "Al", "share": 0.3, "nitrogen": 0}, "what": "one periodic stack of amorphous Mg₀.₇Al₀.₃O₁.₁₅ and GaN(0001), with two interfaces", "formula": "Al18Ga120Mg42H18N120O78", "method": "Quenched from the melt with the learned potential PET-MAD, and partly relaxed in r²SCAN with the channel's inner planes held. The barriers use this stack's line-up, HSE06 edges for the channel, and dielectric-dependent PBE0 edges for the vibrating glass. The channel is two mirrored halves, whose backs are capped with hydrogen and face each other across a gap.", "check_against_measurements": {"summary": "Barriers for holes were compared with 18 photoemission values from three groups, mostly of simple oxides on GaN. A change of insulator within one group's values was 0.63 eV off, against 1.03 eV for predicting no change, but among the metal oxides alone it was hardly better than predicting no change. Barriers for electrons failed the same check (1.6 eV off, no better than no change), and oxynitrides, the interface's own dipole and the other properties are unchecked.", "properties": {"barrier for holes": {"bar": "missed, with an error in a change of 0.63 eV, where 0.5 was allowed and predicting no change gives 1.03", "least_change_taken_as_resolved": "0.65 eV"}}, "failed": {"barrier for electrons": "an error in a change of 1.63 eV, against a bar of 0.50 and 1.60 for predicting no change"}}, "known_limit": "Against 12 measured cases on GaN and SiC, ten of this method's conduction edges were within about 0.8 eV, as often high as low. MgO's was about 3 eV too low, and that of an oxide of Al and Ti 1.5 eV too high. So a change in the barrier for electrons between insulators was no better than predicting none.", "caveats": ["By our own rule, a cell is partly crystallised if its cations' strongest Bragg peak is over half a perfect crystal's. Glassy ones have 0.15 to 0.4 of it, and some lie between.", "The hybrid's gaps of these glasses can miss those of real films by about 2 eV either way. Silica's is 9.9 eV against a measured 8.9 (Afanas'ev and Stesmans, 2000), and MgO's barriers on GaN are 2.3 eV for holes and 0.1 for electrons, against a measured 1.2 and 2.8 (Supardan and colleagues, 2019)."], "why_null": "On GaN, this method put the conduction edge about 3 eV too low for MgO, and 1.5 eV too high for an oxide of Al and Ti, so it gives no barrier for electrons for insulators like those.", "against_photoemission": "This very pair wasn't compared. In the check's MgO on GaN, the insulator's conduction edge over the channel's valence edge is 2.91 eV below one group's measured value, and the barrier for holes is 1.12 eV above one group's measured value. This design may miss by another amount.", "quench_ps": 13.8, "partly_crystallised": false, "strongest_bragg_peak_of_the_cations": 0.33, "barriers_ev": {"electrons": null, "holes": 1.466}, "r2scan_gap_at_one_k_point_ev": 2.398, "largest_force_left_ev_angstrom": 0.107, "structure_from_learned_potential": {"lattice_angstrom": [[9.567, 5.524, 0.0], [-9.567, 5.524, 0.0], [0.0, 0.0, 45.976]], "sites_fractional": [["Ga", 0.0023, 0.5084, 0.6097], ["Ga", 0.1668, 0.8351, 0.6123], ["Ga", 0.001, 0.0039, 0.6097], ["Ga", 0.1744, 0.3391, 0.6104], ["Ga", 0.3346, 0.6712, 0.6113], ["Ga", 0.3389, 0.1719, 0.6091], ["Ga", 0.4999, 0.5046, 0.6085], ["Ga", 0.6664, 0.8373, 0.6082], ["Ga", 0.4981, 0.0006, 0.6104], ["Ga", 0.6692, 0.3384, 0.609], ["Ga", 0.836, 0.6697, 0.6125], ["Ga", 0.8327, 0.1703, 0.6067], ["N", 0.1701, 0.6726, 0.5962], ["N", 0.3335, 0.0015, 0.5969], ["N", 0.1694, 0.1702, 0.5965], ["N", 0.3337, 0.5046, 0.5956], ["N", 0.501, 0.838, 0.5959], ["N", 0.503, 0.3384, 0.5954], ["N", 0.6702, 0.6716, 0.5965], ["N", 0.8344, 0.0038, 0.5954], ["N", 0.6647, 0.1679, 0.5958], ["N", 0.8338, 0.5044, 0.596], ["N", 0.0009, 0.8369, 0.5972], ["N", 0.0035, 0.337, 0.5972], ["Ga", 0.1677, 0.6681, 0.5541], ["Ga", 0.3328, 0.9993, 0.5541], ["Ga", 0.1671, 0.1672, 0.5538], ["Ga", 0.3332, 0.5009, 0.5535], ["Ga", 0.4995, 0.8336, 0.5536], ["Ga", 0.5004, 0.3339, 0.5533], ["Ga", 0.6679, 0.667, 0.5539], ["Ga", 0.8337, 0.0, 0.553], ["Ga", 0.6654, 0.1664, 0.5533], ["Ga", 0.8336, 0.5012, 0.5537], ["Ga", 0.0001, 0.8332, 0.5544], ["Ga", 0.0015, 0.3347, 0.5538], ["N", 0.0, 0.5, 0.5399], ["N", 0.1667, 0.8333, 0.5399], ["N", 0.0, 0.0, 0.5399], ["N", 0.1667, 0.3333, 0.5399], ["N", 0.3333, 0.6667, 0.5399], ["N", 0.3333, 0.1667, 0.5399], ["N", 0.5, 0.5, 0.5399], ["N", 0.6667, 0.8333, 0.5399], ["N", 0.5, 0.0, 0.5399], ["N", 0.6667, 0.3333, 0.5399], ["N", 0.8333, 0.6667, 0.5399], ["N", 0.8333, 0.1667, 0.5399], ["Ga", 0.0, 0.5, 0.4973], ["Ga", 0.1667, 0.8333, 0.4973], ["Ga", 0.0, 0.0, 0.4973], ["Ga", 0.1667, 0.3333, 0.4973], ["Ga", 0.3333, 0.6667, 0.4973], ["Ga", 0.3333, 0.1667, 0.4973], ["Ga", 0.5, 0.5, 0.4973], ["Ga", 0.6667, 0.8333, 0.4973], ["Ga", 0.5, 0.0, 0.4973], ["Ga", 0.6667, 0.3333, 0.4973], ["Ga", 0.8333, 0.6667, 0.4973], ["Ga", 0.8333, 0.1667, 0.4973], ["N", 0.1667, 0.6667, 0.4834], ["N", 0.3333, 1.0, 0.4834], ["N", 0.1667, 0.1667, 0.4834], ["N", 0.3333, 0.5, 0.4834], ["N", 0.5, 0.8333, 0.4834], ["N", 0.5, 0.3333, 0.4834], ["N", 0.6667, 0.6667, 0.4834], ["N", 0.8333, 1.0, 0.4834], ["N", 0.6667, 0.1667, 0.4834], ["N", 0.8333, 0.5, 0.4834], ["N", 0.0, 0.8333, 0.4834], ["N", 1.0, 0.3333, 0.4834], ["Ga", 0.1667, 0.6667, 0.4408], ["Ga", 0.3333, 1.0, 0.4408], ["Ga", 0.1667, 0.1667, 0.4408], ["Ga", 0.3333, 0.5, 0.4408], ["Ga", 0.5, 0.8333, 0.4408], ["Ga", 0.5, 0.3333, 0.4408], ["Ga", 0.6667, 0.6667, 0.4408], ["Ga", 0.8333, 1.0, 0.4408], ["Ga", 0.6667, 0.1667, 0.4408], ["Ga", 0.8333, 0.5, 0.4408], ["Ga", 0.0, 0.8333, 0.4408], ["Ga", 1.0, 0.3333, 0.4408], ["N", 0.0, 0.5, 0.4269], ["N", 0.1667, 0.8333, 0.4269], ["N", 0.0, 0.0, 0.4269], ["N", 0.1667, 0.3333, 0.4269], ["N", 0.3333, 0.6667, 0.4269], ["N", 0.3333, 0.1667, 0.4269], ["N", 0.5, 0.5, 0.4269], ["N", 0.6667, 0.8333, 0.4269], ["N", 0.5, 0.0, 0.4269], ["N", 0.6667, 0.3333, 0.4269], ["N", 0.8333, 0.6667, 0.4269], ["N", 0.8333, 0.1667, 0.4269], ["Ga", 0.0, 0.5, 0.3843], ["Ga", 0.1667, 0.8333, 0.3843], ["Ga", 0.0, 0.0, 0.3843], ["Ga", 0.1667, 0.3333, 0.3843], ["Ga", 0.3333, 0.6667, 0.3843], ["Ga", 0.3333, 0.1667, 0.3843], ["Ga", 0.5, 0.5, 0.3843], ["Ga", 0.6667, 0.8333, 0.3843], ["Ga", 0.5, 0.0, 0.3843], ["Ga", 0.6667, 0.3333, 0.3843], ["Ga", 0.8333, 0.6667, 0.3843], ["Ga", 0.8333, 0.1667, 0.3843], ["N", 0.1667, 0.6667, 0.3704], ["N", 0.3333, 1.0, 0.3704], ["N", 0.1667, 0.1667, 0.3704], ["N", 0.3333, 0.5, 0.3704], ["N", 0.5, 0.8333, 0.3704], ["N", 0.5, 0.3333, 0.3704], ["N", 0.6667, 0.6667, 0.3704], ["N", 0.8333, 1.0, 0.3704], ["N", 0.6667, 0.1667, 0.3704], ["N", 0.8333, 0.5, 0.3704], ["N", 0.0, 0.8333, 0.3704], ["N", 1.0, 0.3333, 0.3704], ["H", 0.3333, 1.0, 0.3482], ["H", 0.1667, 0.1667, 0.3482], ["H", 0.3333, 0.5, 0.3482], ["H", 0.5, 0.8333, 0.3482], ["H", 0.6667, 0.6667, 0.3482], ["H", 0.6667, 0.1667, 0.3482], ["H", 0.8333, 0.5, 0.3482], ["H", 0.0, 0.8333, 0.3482], ["H", 1.0, 0.3333, 0.3482], ["Ga", 0.0053, 0.4973, 0.9999], ["Ga", 0.1685, 0.8296, 0.0015], ["Ga", 0.003, 0.9987, 0.9991], ["Ga", 0.1697, 0.3277, 0.9993], ["Ga", 0.3367, 0.6594, 0.0033], ["Ga", 0.3404, 0.1624, 1.0], ["Ga", 0.505, 0.4946, 0.0031], ["Ga", 0.6714, 0.8284, 0.0009], ["Ga", 0.5038, 0.9923, 0.9984], ["Ga", 0.6637, 0.3226, 0.0005], ["Ga", 0.8371, 0.6609, 0.9997], ["Ga", 0.8344, 0.1598, 0.9979], ["N", 0.1685, 0.6623, 0.0146], ["N", 0.3378, 0.9952, 0.0135], ["N", 0.1719, 0.1625, 0.0132], ["N", 0.3351, 0.4922, 0.015], ["N", 0.5033, 0.828, 0.0145], ["N", 0.5019, 0.3265, 0.0155], ["N", 0.6724, 0.6625, 0.0148], ["N", 0.8376, 0.9979, 0.0139], ["N", 0.6688, 0.159, 0.0134], ["N", 0.8355, 0.4922, 0.013], ["N", 0.0016, 0.8308, 0.0136], ["N", 0.0017, 0.3289, 0.0126], ["Ga", 0.1664, 0.6659, 0.0571], ["Ga", 0.3346, 0.9998, 0.0563], ["Ga", 0.1675, 0.166, 0.0561], ["Ga", 0.333, 0.4982, 0.0572], ["Ga", 0.5011, 0.8338, 0.0567], ["Ga", 0.5001, 0.3319, 0.0573], ["Ga", 0.6678, 0.6667, 0.057], ["Ga", 0.8343, 0.0004, 0.0562], ["Ga", 0.6671, 0.1653, 0.056], ["Ga", 0.8336, 0.4991, 0.0562], ["Ga", 0.9998, 0.8334, 0.0563], ["Ga", 0.9999, 0.3323, 0.0558], ["N", 0.0, 0.5, 0.0704], ["N", 0.1667, 0.8333, 0.0704], ["N", 0.0, 0.0, 0.0704], ["N", 0.1667, 0.3333, 0.0704], ["N", 0.3333, 0.6667, 0.0704], ["N", 0.3333, 0.1667, 0.0704], ["N", 0.5, 0.5, 0.0704], ["N", 0.6667, 0.8333, 0.0704], ["N", 0.5, 0.0, 0.0704], ["N", 0.6667, 0.3333, 0.0704], ["N", 0.8333, 0.6667, 0.0704], ["N", 0.8333, 0.1667, 0.0704], ["Ga", 0.0, 0.5, 0.113], ["Ga", 0.1667, 0.8333, 0.113], ["Ga", 0.0, 0.0, 0.113], ["Ga", 0.1667, 0.3333, 0.113], ["Ga", 0.3333, 0.6667, 0.113], ["Ga", 0.3333, 0.1667, 0.113], ["Ga", 0.5, 0.5, 0.113], ["Ga", 0.6667, 0.8333, 0.113], ["Ga", 0.5, 0.0, 0.113], ["Ga", 0.6667, 0.3333, 0.113], ["Ga", 0.8333, 0.6667, 0.113], ["Ga", 0.8333, 0.1667, 0.113], ["N", 0.1667, 0.6667, 0.1269], ["N", 0.3333, 1.0, 0.1269], ["N", 0.1667, 0.1667, 0.1269], ["N", 0.3333, 0.5, 0.1269], ["N", 0.5, 0.8333, 0.1269], ["N", 0.5, 0.3333, 0.1269], ["N", 0.6667, 0.6667, 0.1269], ["N", 0.8333, 1.0, 0.1269], ["N", 0.6667, 0.1667, 0.1269], ["N", 0.8333, 0.5, 0.1269], ["N", 0.0, 0.8333, 0.1269], ["N", 1.0, 0.3333, 0.1269], ["Ga", 0.1667, 0.6667, 0.1695], ["Ga", 0.3333, 1.0, 0.1695], ["Ga", 0.1667, 0.1667, 0.1695], ["Ga", 0.3333, 0.5, 0.1695], ["Ga", 0.5, 0.8333, 0.1695], ["Ga", 0.5, 0.3333, 0.1695], ["Ga", 0.6667, 0.6667, 0.1695], ["Ga", 0.8333, 1.0, 0.1695], ["Ga", 0.6667, 0.1667, 0.1695], ["Ga", 0.8333, 0.5, 0.1695], ["Ga", 0.0, 0.8333, 0.1695], ["Ga", 1.0, 0.3333, 0.1695], ["N", 0.0, 0.5, 0.1834], ["N", 0.1667, 0.8333, 0.1834], ["N", 0.0, 0.0, 0.1834], ["N", 0.1667, 0.3333, 0.1834], ["N", 0.3333, 0.6667, 0.1834], ["N", 0.3333, 0.1667, 0.1834], ["N", 0.5, 0.5, 0.1834], ["N", 0.6667, 0.8333, 0.1834], ["N", 0.5, 0.0, 0.1834], ["N", 0.6667, 0.3333, 0.1834], ["N", 0.8333, 0.6667, 0.1834], ["N", 0.8333, 0.1667, 0.1834], ["Ga", 0.0, 0.5, 0.226], ["Ga", 0.1667, 0.8333, 0.226], ["Ga", 0.0, 0.0, 0.226], ["Ga", 0.1667, 0.3333, 0.226], ["Ga", 0.3333, 0.6667, 0.226], ["Ga", 0.3333, 0.1667, 0.226], ["Ga", 0.5, 0.5, 0.226], ["Ga", 0.6667, 0.8333, 0.226], ["Ga", 0.5, 0.0, 0.226], ["Ga", 0.6667, 0.3333, 0.226], ["Ga", 0.8333, 0.6667, 0.226], ["Ga", 0.8333, 0.1667, 0.226], ["N", 0.1667, 0.6667, 0.2399], ["N", 0.3333, 1.0, 0.2399], ["N", 0.1667, 0.1667, 0.2399], ["N", 0.3333, 0.5, 0.2399], ["N", 0.5, 0.8333, 0.2399], ["N", 0.5, 0.3333, 0.2399], ["N", 0.6667, 0.6667, 0.2399], ["N", 0.8333, 1.0, 0.2399], ["N", 0.6667, 0.1667, 0.2399], ["N", 0.8333, 0.5, 0.2399], ["N", 0.0, 0.8333, 0.2399], ["N", 1.0, 0.3333, 0.2399], ["H", 0.3333, 1.0, 0.2621], ["H", 0.1667, 0.1667, 0.2621], ["H", 0.3333, 0.5, 0.2621], ["H", 0.5, 0.8333, 0.2621], ["H", 0.6667, 0.6667, 0.2621], ["H", 0.6667, 0.1667, 0.2621], ["H", 0.8333, 0.5, 0.2621], ["H", 0.0, 0.8333, 0.2621], ["H", 1.0, 0.3333, 0.2621], ["Mg", 0.7317, 0.7434, 0.8256], ["Al", 0.1185, 0.3292, 0.8151], ["O", 0.8209, 0.3799, 0.798], ["Mg", 0.5039, 0.8363, 0.6725], ["O", 0.2728, 0.4347, 0.7936], ["O", 0.5071, 0.0096, 0.6525], ["Al", 0.3641, 0.692, 0.7291], ["Mg", 0.7589, 0.5108, 0.781], ["O", 0.0349, 0.6194, 0.7111], ["O", 0.6731, 0.8193, 0.9612], ["O", 0.4653, 0.7742, 0.8681], ["O", 0.2159, 0.0876, 0.6985], ["O", 0.485, 0.8635, 0.7157], ["Mg", 0.3623, 0.5887, 0.8381], ["Mg", 0.8689, 0.7112, 0.8771], ["Mg", 0.9996, 0.8358, 0.9396], ["Al", 0.8253, 0.1843, 0.7127], ["Mg", 0.5821, 0.4745, 0.8362], ["O", 0.6432, 0.3127, 0.9604], ["O", 0.8364, 0.8009, 0.9127], ["O", 0.3083, 0.0498, 0.8116], ["Al", 0.9551, 0.3885, 0.8848], ["Mg", 0.2846, 0.8642, 0.8209], ["O", 0.247, 0.7162, 0.7523], ["O", 0.7545, 0.9251, 0.8438], ["O", 0.5292, 0.4263, 0.7047], ["O", 0.3546, 0.3348, 0.9176], ["O", 0.0847, 0.3565, 0.8996], ["O", 0.1193, 0.2029, 0.8386], ["Mg", 0.8289, 0.9703, 0.9382], ["O", 0.3953, 0.7627, 0.8094], ["O", 0.0451, 0.4622, 0.758], ["Mg", 0.0028, 0.6637, 0.67], ["O", 0.3233, 0.642, 0.9627], ["Al", 0.3927, 0.164, 0.7833], ["O", 0.4827, 0.0383, 0.9028], ["Al", 0.6575, 0.1691, 0.6637], ["O", 0.1622, 0.8363, 0.6522], ["O", 0.1089, 0.6998, 0.8108], ["O", 0.5024, 0.5075, 0.6484], ["Mg", 0.3545, 0.5293, 0.6721], ["O", 0.5219, 0.1647, 0.7612], ["Mg", 0.6808, 0.6565, 0.9401], ["O", 0.9998, 0.5084, 0.6489], ["Mg", 0.0034, 0.3238, 0.9404], ["O", 0.5094, 0.4834, 0.9632], ["O", 0.9645, 0.2201, 0.7952], ["Mg", 0.1733, 0.1724, 0.6665], ["Mg", 0.9622, 0.0086, 0.8329], ["O", 0.8463, 0.6513, 0.9595], ["Mg", 0.7256, 0.3962, 0.8859], ["O", 0.5144, 0.6473, 0.9175], ["O", 0.4506, 0.3294, 0.8034], ["O", 0.5979, 0.3188, 0.8543], ["Mg", 0.863, 0.0453, 0.7717], ["O", 0.0106, 0.005, 0.9585], ["Mg", 0.6538, 0.7947, 0.8874], ["Al", 0.444, 0.4717, 0.7837], ["Al", 0.5823, 0.5826, 0.7275], ["Al", 0.9171, 0.8311, 0.7544], ["O", 0.2993, 0.7661, 0.918], ["O", 0.9899, 0.0401, 0.6494], ["Al", 0.1922, 0.6747, 0.9478], ["O", 0.503, 0.9742, 0.9585], ["O", 0.9819, 0.0163, 0.7442], ["Mg", 0.49, 0.2931, 0.7353], ["Mg", 0.3378, 0.9796, 0.9366], ["O", 0.8247, 0.33, 0.9142], ["Mg", 0.4601, 0.12, 0.8653], ["Al", 0.3891, 0.8598, 0.887], ["Mg", 0.7034, 0.2546, 0.8294], ["O", 0.9797, 0.3283, 0.7018], ["O", 0.2874, 0.142, 0.8704], ["O", 0.3447, 0.1814, 0.6493], ["Al", 0.0848, 0.7144, 0.7444], ["O", 0.297, 0.1857, 0.7546], ["Mg", 0.514, 0.354, 0.6658], ["Mg", 0.2237, 0.2982, 0.8801], ["Al", 0.1732, 0.963, 0.8758], ["Mg", 0.5262, 0.7527, 0.7817], ["Mg", 0.0108, 0.3523, 0.661], ["Mg", 0.8164, 0.4675, 0.9431], ["Mg", 0.2947, 0.0051, 0.6709], ["O", 0.0275, 0.5142, 0.9567], ["O", 0.3658, 0.6836, 0.6498], ["O", 0.5452, 0.6207, 0.8083], ["O", 0.1607, 0.9626, 0.9142], ["Mg", 0.9776, 0.7621, 0.8083], ["O", 0.9285, 0.6738, 0.7656], ["Mg", 0.509, 0.4989, 0.8916], ["O", 0.1821, 0.3467, 0.6519], ["O", 0.896, 0.8809, 0.795], ["Mg", 0.5576, 0.887, 0.8339], ["O", 0.3611, 0.1664, 0.9587], ["O", 0.7932, 0.6004, 0.8199], ["Al", 0.8308, 0.0132, 0.6624], ["O", 0.7533, 0.7383, 0.7355], ["O", 0.685, 0.8581, 0.6494], ["Mg", 0.195, 0.1595, 0.9403], ["O", 0.855, 0.2783, 0.8565], ["O", 0.1325, 0.4825, 0.8306], ["O", 0.4545, 0.6176, 0.7502], ["Mg", 0.7478, 0.0807, 0.8681], ["O", 0.8395, 0.1534, 0.9575], ["O", 0.8166, 0.1656, 0.6497], ["O", 0.7132, 0.9876, 0.9066], ["O", 0.1704, 0.3237, 0.9589], ["Mg", 0.584, 0.0439, 0.7445], ["O", 0.9279, 0.5396, 0.8752], ["Mg", 0.2007, 0.6027, 0.79], ["Al", 0.1551, 0.0573, 0.7343], ["O", 0.6668, 0.1727, 0.7013], ["O", 0.579, 0.4751, 0.7593], ["Mg", 0.4991, 0.7967, 0.9415], ["O", 0.8346, 0.6691, 0.6525], ["O", 0.1676, 0.813, 0.961], ["O", 0.1057, 0.8818, 0.7417], ["O", 0.6519, 0.3111, 0.6491], ["O", 0.5572, 0.6815, 0.6969], ["O", 0.3856, 0.4346, 0.8564], ["Mg", 0.351, 0.4883, 0.9419], ["Al", 0.081, 0.4893, 0.7199], ["Al", 0.9061, 0.3183, 0.775], ["O", 0.6406, 0.4554, 0.9162], ["Mg", 0.6687, 0.6734, 0.6648], ["Mg", 0.3065, 0.2223, 0.8329], ["O", 0.8057, 0.1847, 0.75], ["O", 0.6704, 0.641, 0.8655], ["O", 0.2831, 0.8945, 0.8635], ["Al", 0.5033, 0.3397, 0.9427], ["O", 0.2523, 0.5499, 0.7067], ["O", 0.5858, 0.0648, 0.8431], ["Mg", 0.6658, 0.1186, 0.9315], ["Mg", 0.973, 0.5256, 0.8316], ["Mg", 0.6733, 0.8565, 0.7235], ["O", 0.6583, 0.9244, 0.7641], ["O", 0.0147, 0.8775, 0.854], ["O", 0.8011, 0.0223, 0.6991]]}, "structure_after_r2scan": {"lattice_angstrom": [[9.567, 5.524, 0.0], [-9.567, 5.524, 0.0], [0.0, 0.0, 45.976]], "sites_fractional": [["Ga", 0.0003, 0.5099, 0.6099], ["Ga", 0.165, 0.8365, 0.6128], ["Ga", 0.9987, 0.0052, 0.6104], ["Ga", 0.1723, 0.3406, 0.6109], ["Ga", 0.3331, 0.672, 0.6112], ["Ga", 0.3363, 0.172, 0.6097], ["Ga", 0.4981, 0.5058, 0.6086], ["Ga", 0.6652, 0.8387, 0.6084], ["Ga", 0.4968, 0.0014, 0.6104], ["Ga", 0.667, 0.3396, 0.6091], ["Ga", 0.8334, 0.6712, 0.6125], ["Ga", 0.8311, 0.1719, 0.6071], ["N", 0.1684, 0.674, 0.5964], ["N", 0.332, 0.0025, 0.597], ["N", 0.1673, 0.1712, 0.5969], ["N", 0.3317, 0.5051, 0.5956], ["N", 0.5, 0.839, 0.5959], ["N", 0.5003, 0.3387, 0.5956], ["N", 0.6683, 0.673, 0.5964], ["N", 0.8333, 0.0056, 0.5956], ["N", 0.6635, 0.1694, 0.5958], ["N", 0.8318, 0.5057, 0.596], ["N", 0.9993, 0.8386, 0.5974], ["N", 0.0019, 0.3385, 0.5973], ["Ga", 0.1676, 0.6683, 0.5543], ["Ga", 0.3326, 0.9994, 0.5543], ["Ga", 0.1668, 0.1673, 0.5541], ["Ga", 0.3329, 0.5008, 0.5537], ["Ga", 0.4995, 0.8338, 0.5537], ["Ga", 0.5, 0.3339, 0.5535], ["Ga", 0.6678, 0.6673, 0.554], ["Ga", 0.8337, 0.0002, 0.5533], ["Ga", 0.6653, 0.1665, 0.5534], ["Ga", 0.8332, 0.5013, 0.5539], ["Ga", 0.0, 0.8335, 0.5547], ["Ga", 0.0014, 0.3349, 0.5541], ["N", 0.0, 0.5, 0.5399], ["N", 0.1667, 0.8333, 0.5399], ["N", 0.0, 0.0, 0.5399], ["N", 0.1667, 0.3333, 0.5399], ["N", 0.3333, 0.6667, 0.5399], ["N", 0.3333, 0.1667, 0.5399], ["N", 0.5, 0.5, 0.5399], ["N", 0.6667, 0.8333, 0.5399], ["N", 0.5, 0.0, 0.5399], ["N", 0.6667, 0.3333, 0.5399], ["N", 0.8333, 0.6667, 0.5399], ["N", 0.8333, 0.1667, 0.5399], ["Ga", 0.0, 0.5, 0.4973], ["Ga", 0.1667, 0.8333, 0.4973], ["Ga", 0.0, 0.0, 0.4973], ["Ga", 0.1667, 0.3333, 0.4973], ["Ga", 0.3333, 0.6667, 0.4973], ["Ga", 0.3333, 0.1667, 0.4973], ["Ga", 0.5, 0.5, 0.4973], ["Ga", 0.6667, 0.8333, 0.4973], ["Ga", 0.5, 0.0, 0.4973], ["Ga", 0.6667, 0.3333, 0.4973], ["Ga", 0.8333, 0.6667, 0.4973], ["Ga", 0.8333, 0.1667, 0.4973], ["N", 0.1667, 0.6667, 0.4834], ["N", 0.3333, 1.0, 0.4834], ["N", 0.1667, 0.1667, 0.4834], ["N", 0.3333, 0.5, 0.4834], ["N", 0.5, 0.8333, 0.4834], ["N", 0.5, 0.3333, 0.4834], ["N", 0.6667, 0.6667, 0.4834], ["N", 0.8333, 1.0, 0.4834], ["N", 0.6667, 0.1667, 0.4834], ["N", 0.8333, 0.5, 0.4834], ["N", 0.0, 0.8333, 0.4834], ["N", 1.0, 0.3333, 0.4834], ["Ga", 0.1667, 0.6667, 0.4408], ["Ga", 0.3333, 1.0, 0.4408], ["Ga", 0.1667, 0.1667, 0.4408], ["Ga", 0.3333, 0.5, 0.4408], ["Ga", 0.5, 0.8333, 0.4408], ["Ga", 0.5, 0.3333, 0.4408], ["Ga", 0.6667, 0.6667, 0.4408], ["Ga", 0.8333, 1.0, 0.4408], ["Ga", 0.6667, 0.1667, 0.4408], ["Ga", 0.8333, 0.5, 0.4408], ["Ga", 0.0, 0.8333, 0.4408], ["Ga", 1.0, 0.3333, 0.4408], ["N", 0.0, 0.5, 0.4269], ["N", 0.1667, 0.8333, 0.4269], ["N", 0.0, 0.0, 0.4269], ["N", 0.1667, 0.3333, 0.4269], ["N", 0.3333, 0.6667, 0.4269], ["N", 0.3333, 0.1667, 0.4269], ["N", 0.5, 0.5, 0.4269], ["N", 0.6667, 0.8333, 0.4269], ["N", 0.5, 0.0, 0.4269], ["N", 0.6667, 0.3333, 0.4269], ["N", 0.8333, 0.6667, 0.4269], ["N", 0.8333, 0.1667, 0.4269], ["Ga", 0.0, 0.5, 0.3843], ["Ga", 0.1667, 0.8333, 0.3843], ["Ga", 0.0, 0.0, 0.3843], ["Ga", 0.1667, 0.3333, 0.3843], ["Ga", 0.3333, 0.6667, 0.3843], ["Ga", 0.3333, 0.1667, 0.3843], ["Ga", 0.5, 0.5, 0.3843], ["Ga", 0.6667, 0.8333, 0.3843], ["Ga", 0.5, 0.0, 0.3843], ["Ga", 0.6667, 0.3333, 0.3843], ["Ga", 0.8333, 0.6667, 0.3843], ["Ga", 0.8333, 0.1667, 0.3843], ["N", 0.1667, 0.6667, 0.3704], ["N", 0.3333, 1.0, 0.3704], ["N", 0.1667, 0.1667, 0.3704], ["N", 0.3333, 0.5, 0.3704], ["N", 0.5, 0.8333, 0.3704], ["N", 0.5, 0.3333, 0.3704], ["N", 0.6667, 0.6667, 0.3704], ["N", 0.8333, 1.0, 0.3704], ["N", 0.6667, 0.1667, 0.3704], ["N", 0.8333, 0.5, 0.3704], ["N", 0.0, 0.8333, 0.3704], ["N", 1.0, 0.3333, 0.3704], ["H", 0.3333, 1.0, 0.3482], ["H", 0.1667, 0.1667, 0.3482], ["H", 0.3333, 0.5, 0.3482], ["H", 0.5, 0.8333, 0.3482], ["H", 0.6667, 0.6667, 0.3482], ["H", 0.6667, 0.1667, 0.3482], ["H", 0.8333, 0.5, 0.3482], ["H", 0.0, 0.8333, 0.3482], ["H", 1.0, 0.3333, 0.3482], ["Ga", 0.0022, 0.4977, 0.9997], ["Ga", 0.1653, 0.8301, 0.0016], ["Ga", 0.9991, 0.9987, 0.9991], ["Ga", 0.1657, 0.3278, 0.9989], ["Ga", 0.3337, 0.6599, 0.0029], ["Ga", 0.3368, 0.1627, 0.9999], ["Ga", 0.5015, 0.4944, 0.0028], ["Ga", 0.6673, 0.828, 0.0009], ["Ga", 0.4999, 0.9923, 0.9984], ["Ga", 0.6599, 0.3225, 0.0002], ["Ga", 0.8337, 0.661, 0.9996], ["Ga", 0.831, 0.1595, 0.9981], ["N", 0.1657, 0.6625, 0.0146], ["N", 0.3346, 0.9958, 0.0136], ["N", 0.1686, 0.1628, 0.0132], ["N", 0.3318, 0.4925, 0.0147], ["N", 0.4999, 0.8282, 0.0145], ["N", 0.4988, 0.3266, 0.0154], ["N", 0.6691, 0.6621, 0.0147], ["N", 0.8338, 0.9974, 0.014], ["N", 0.6655, 0.1592, 0.0134], ["N", 0.8324, 0.4922, 0.0129], ["N", 0.9984, 0.8308, 0.0137], ["N", 0.9987, 0.3293, 0.0127], ["Ga", 0.1661, 0.6659, 0.0569], ["Ga", 0.3344, 0.0, 0.0562], ["Ga", 0.1671, 0.1662, 0.0559], ["Ga", 0.3327, 0.4983, 0.0569], ["Ga", 0.5006, 0.8337, 0.0566], ["Ga", 0.4998, 0.332, 0.0571], ["Ga", 0.6676, 0.6667, 0.0567], ["Ga", 0.8338, 0.0003, 0.0562], ["Ga", 0.6667, 0.1654, 0.0558], ["Ga", 0.8332, 0.4989, 0.0559], ["Ga", 0.9993, 0.8334, 0.0562], ["Ga", 0.9996, 0.3325, 0.0557], ["N", 0.0, 0.5, 0.0704], ["N", 0.1667, 0.8333, 0.0704], ["N", 0.0, 0.0, 0.0704], ["N", 0.1667, 0.3333, 0.0704], ["N", 0.3333, 0.6667, 0.0704], ["N", 0.3333, 0.1667, 0.0704], ["N", 0.5, 0.5, 0.0704], ["N", 0.6667, 0.8333, 0.0704], ["N", 0.5, 0.0, 0.0704], ["N", 0.6667, 0.3333, 0.0704], ["N", 0.8333, 0.6667, 0.0704], ["N", 0.8333, 0.1667, 0.0704], ["Ga", 0.0, 0.5, 0.113], ["Ga", 0.1667, 0.8333, 0.113], ["Ga", 0.0, 0.0, 0.113], ["Ga", 0.1667, 0.3333, 0.113], ["Ga", 0.3333, 0.6667, 0.113], ["Ga", 0.3333, 0.1667, 0.113], ["Ga", 0.5, 0.5, 0.113], ["Ga", 0.6667, 0.8333, 0.113], ["Ga", 0.5, 0.0, 0.113], ["Ga", 0.6667, 0.3333, 0.113], ["Ga", 0.8333, 0.6667, 0.113], ["Ga", 0.8333, 0.1667, 0.113], ["N", 0.1667, 0.6667, 0.1269], ["N", 0.3333, 1.0, 0.1269], ["N", 0.1667, 0.1667, 0.1269], ["N", 0.3333, 0.5, 0.1269], ["N", 0.5, 0.8333, 0.1269], ["N", 0.5, 0.3333, 0.1269], ["N", 0.6667, 0.6667, 0.1269], ["N", 0.8333, 1.0, 0.1269], ["N", 0.6667, 0.1667, 0.1269], ["N", 0.8333, 0.5, 0.1269], ["N", 0.0, 0.8333, 0.1269], ["N", 1.0, 0.3333, 0.1269], ["Ga", 0.1667, 0.6667, 0.1695], ["Ga", 0.3333, 1.0, 0.1695], ["Ga", 0.1667, 0.1667, 0.1695], ["Ga", 0.3333, 0.5, 0.1695], ["Ga", 0.5, 0.8333, 0.1695], ["Ga", 0.5, 0.3333, 0.1695], ["Ga", 0.6667, 0.6667, 0.1695], ["Ga", 0.8333, 1.0, 0.1695], ["Ga", 0.6667, 0.1667, 0.1695], ["Ga", 0.8333, 0.5, 0.1695], ["Ga", 0.0, 0.8333, 0.1695], ["Ga", 1.0, 0.3333, 0.1695], ["N", 0.0, 0.5, 0.1834], ["N", 0.1667, 0.8333, 0.1834], ["N", 0.0, 0.0, 0.1834], ["N", 0.1667, 0.3333, 0.1834], ["N", 0.3333, 0.6667, 0.1834], ["N", 0.3333, 0.1667, 0.1834], ["N", 0.5, 0.5, 0.1834], ["N", 0.6667, 0.8333, 0.1834], ["N", 0.5, 0.0, 0.1834], ["N", 0.6667, 0.3333, 0.1834], ["N", 0.8333, 0.6667, 0.1834], ["N", 0.8333, 0.1667, 0.1834], ["Ga", 0.0, 0.5, 0.226], ["Ga", 0.1667, 0.8333, 0.226], ["Ga", 0.0, 0.0, 0.226], ["Ga", 0.1667, 0.3333, 0.226], ["Ga", 0.3333, 0.6667, 0.226], ["Ga", 0.3333, 0.1667, 0.226], ["Ga", 0.5, 0.5, 0.226], ["Ga", 0.6667, 0.8333, 0.226], ["Ga", 0.5, 0.0, 0.226], ["Ga", 0.6667, 0.3333, 0.226], ["Ga", 0.8333, 0.6667, 0.226], ["Ga", 0.8333, 0.1667, 0.226], ["N", 0.1667, 0.6667, 0.2399], ["N", 0.3333, 1.0, 0.2399], ["N", 0.1667, 0.1667, 0.2399], ["N", 0.3333, 0.5, 0.2399], ["N", 0.5, 0.8333, 0.2399], ["N", 0.5, 0.3333, 0.2399], ["N", 0.6667, 0.6667, 0.2399], ["N", 0.8333, 1.0, 0.2399], ["N", 0.6667, 0.1667, 0.2399], ["N", 0.8333, 0.5, 0.2399], ["N", 0.0, 0.8333, 0.2399], ["N", 1.0, 0.3333, 0.2399], ["H", 0.3333, 1.0, 0.2621], ["H", 0.1667, 0.1667, 0.2621], ["H", 0.3333, 0.5, 0.2621], ["H", 0.5, 0.8333, 0.2621], ["H", 0.6667, 0.6667, 0.2621], ["H", 0.6667, 0.1667, 0.2621], ["H", 0.8333, 0.5, 0.2621], ["H", 0.0, 0.8333, 0.2621], ["H", 1.0, 0.3333, 0.2621], ["Mg", 0.7177, 0.7445, 0.8257], ["Al", 0.1013, 0.3323, 0.8156], ["O", 0.8016, 0.38, 0.7982], ["Mg", 0.4977, 0.8363, 0.6726], ["O", 0.2581, 0.4409, 0.7948], ["O", 0.5053, 0.0098, 0.652], ["Al", 0.3484, 0.6974, 0.7289], ["Mg", 0.7422, 0.5135, 0.7811], ["O", 0.0208, 0.6216, 0.7115], ["O", 0.6643, 0.8173, 0.9615], ["O", 0.4512, 0.7751, 0.8681], ["O", 0.2134, 0.0956, 0.7003], ["O", 0.4708, 0.8674, 0.7152], ["Mg", 0.3453, 0.5892, 0.8384], ["Mg", 0.8533, 0.7069, 0.877], ["Mg", 0.9891, 0.8354, 0.9393], ["Al", 0.8132, 0.1869, 0.7132], ["Mg", 0.5689, 0.4752, 0.8364], ["O", 0.6354, 0.3125, 0.9603], ["O", 0.8252, 0.8003, 0.9128], ["O", 0.2954, 0.0532, 0.8123], ["Al", 0.9447, 0.3893, 0.8843], ["Mg", 0.2704, 0.8662, 0.8209], ["O", 0.2311, 0.7193, 0.7522], ["O", 0.7375, 0.9242, 0.845], ["O", 0.5111, 0.4292, 0.7045], ["O", 0.3467, 0.3345, 0.9177], ["O", 0.0744, 0.3576, 0.8992], ["O", 0.1027, 0.2053, 0.8387], ["Mg", 0.8178, 0.9677, 0.9382], ["O", 0.3779, 0.7619, 0.8096], ["O", 0.0286, 0.4642, 0.7585], ["Mg", 0.9953, 0.6652, 0.6702], ["O", 0.3184, 0.6448, 0.9624], ["Al", 0.377, 0.1662, 0.7838], ["O", 0.4706, 0.0399, 0.9024], ["Al", 0.6516, 0.1702, 0.6636], ["O", 0.1564, 0.8395, 0.6525], ["O", 0.0942, 0.7037, 0.8104], ["O", 0.4997, 0.5097, 0.6483], ["Mg", 0.351, 0.533, 0.6732], ["O", 0.5001, 0.1646, 0.76], ["Mg", 0.6707, 0.6553, 0.9398], ["O", 0.9943, 0.5107, 0.649], ["Mg", 0.9934, 0.3242, 0.9399], ["O", 0.5014, 0.4822, 0.9632], ["O", 0.9471, 0.2237, 0.7957], ["Mg", 0.169, 0.1762, 0.6675], ["Mg", 0.9457, 0.0104, 0.8337], ["O", 0.8381, 0.6515, 0.9594], ["Mg", 0.7124, 0.3877, 0.8858], ["O", 0.5045, 0.646, 0.9174], ["O", 0.4372, 0.3319, 0.804], ["O", 0.581, 0.3182, 0.8546], ["Mg", 0.8472, 0.0478, 0.7722], ["O", 0.0017, 0.0039, 0.9587], ["Mg", 0.6387, 0.7922, 0.8868], ["Al", 0.4274, 0.4716, 0.7847], ["Al", 0.5657, 0.5855, 0.7276], ["Al", 0.9011, 0.8338, 0.7545], ["O", 0.2887, 0.7675, 0.9178], ["O", 0.9856, 0.043, 0.6502], ["Al", 0.1858, 0.6759, 0.9478], ["O", 0.4945, 0.9746, 0.9586], ["O", 0.9654, 0.0188, 0.7443], ["Mg", 0.463, 0.2925, 0.735], ["Mg", 0.3277, 0.9789, 0.9364], ["O", 0.8185, 0.3307, 0.9149], ["Mg", 0.4409, 0.119, 0.8647], ["Al", 0.3753, 0.8612, 0.8866], ["Mg", 0.6856, 0.2526, 0.8296], ["O", 0.9681, 0.3307, 0.7025], ["O", 0.2685, 0.1421, 0.8706], ["O", 0.3376, 0.1804, 0.6499], ["Al", 0.0685, 0.7174, 0.7449], ["O", 0.2761, 0.1904, 0.7566], ["Mg", 0.5076, 0.355, 0.6662], ["Mg", 0.2101, 0.2998, 0.8801], ["Al", 0.1567, 0.963, 0.876], ["Mg", 0.5088, 0.7536, 0.7815], ["Mg", 0.0086, 0.3579, 0.6621], ["Mg", 0.8069, 0.4688, 0.9425], ["Mg", 0.286, 0.0059, 0.6725], ["O", 0.022, 0.5158, 0.957], ["O", 0.361, 0.6839, 0.6497], ["O", 0.5314, 0.6232, 0.8082], ["O", 0.1501, 0.9644, 0.9146], ["Mg", 0.964, 0.767, 0.808], ["O", 0.9116, 0.6764, 0.7655], ["Mg", 0.4976, 0.4971, 0.8913], ["O", 0.178, 0.3495, 0.6523], ["O", 0.8802, 0.8842, 0.7953], ["Mg", 0.5422, 0.8858, 0.8335], ["O", 0.3528, 0.1666, 0.9587], ["O", 0.7819, 0.6026, 0.8204], ["Al", 0.8253, 0.0161, 0.6631], ["O", 0.738, 0.7403, 0.7353], ["O", 0.6825, 0.8605, 0.6494], ["Mg", 0.1861, 0.1573, 0.9395], ["O", 0.8292, 0.2734, 0.8584], ["O", 0.1093, 0.4815, 0.8317], ["O", 0.4412, 0.6256, 0.7492], ["Mg", 0.7222, 0.0758, 0.8695], ["O", 0.8314, 0.1529, 0.9578], ["O", 0.8124, 0.1682, 0.6498], ["O", 0.6925, 0.9805, 0.9081], ["O", 0.1621, 0.3239, 0.9587], ["Mg", 0.5683, 0.0476, 0.7442], ["O", 0.9136, 0.5389, 0.8754], ["Mg", 0.184, 0.6045, 0.7902], ["Al", 0.1398, 0.061, 0.7354], ["O", 0.656, 0.1754, 0.7011], ["O", 0.5586, 0.4763, 0.7593], ["Mg", 0.4947, 0.8009, 0.9403], ["O", 0.8294, 0.672, 0.6524], ["O", 0.1615, 0.8138, 0.9613], ["O", 0.0905, 0.8853, 0.7423], ["O", 0.645, 0.3116, 0.649], ["O", 0.5458, 0.6855, 0.6961], ["O", 0.3709, 0.4356, 0.8565], ["Mg", 0.3429, 0.489, 0.9416], ["Al", 0.0678, 0.4926, 0.7206], ["Al", 0.8889, 0.3209, 0.7753], ["O", 0.632, 0.4544, 0.916], ["Mg", 0.6638, 0.6757, 0.6655], ["Mg", 0.2905, 0.2249, 0.8331], ["O", 0.7898, 0.1874, 0.7502], ["O", 0.6558, 0.6403, 0.8654], ["O", 0.2662, 0.8943, 0.8637], ["Al", 0.4939, 0.3389, 0.9424], ["O", 0.2383, 0.5533, 0.7066], ["O", 0.5655, 0.0617, 0.8427], ["Mg", 0.6563, 0.1212, 0.9325], ["Mg", 0.954, 0.5317, 0.8313], ["Mg", 0.6576, 0.8585, 0.7241], ["O", 0.6419, 0.9272, 0.7645], ["O", 0.9979, 0.8778, 0.8544], ["O", 0.7885, 0.0244, 0.6994]]}, "definitions": "The barrier for holes is the channel's valence edge less the insulator's, and that for electrons is the insulator's conduction edge less the channel's. By our own rule, the glass's valence edge passes over one filled level for every 20 anions, which in oxides usually puts it 0.2 to 0.7 eV under the highest, and with nitrogen can put it further. Its conduction edge passes over up to as many empty levels that are spread over fewer than ten atoms.", "run_times": ["r²SCAN and HSE06 on the channel's crystal (4 atoms): 11 s on 16 vCPUs (Intel Xeon).", "melt, quench and vibrations of the glass with PET-MAD, 6 runs (129 atoms): 3,215 to 3,412 s each on 4 vCPUs (AMD EPYC).", "r²SCAN relaxation of the glass in the DFT code, 6 runs (129 atoms): 93 to 545 s each on 16 vCPUs (AMD EPYC, Intel Xeon).", "levels of the glass in the DFT code, once with HSE06 and twice with dielectric-dependent PBE0, 6 runs (129 atoms): 276 to 616 s each on 16 vCPUs (AMD EPYC, Intel Xeon).", "melt and quench of the insulator on the channel with PET-MAD, 10 runs (306 atoms): 802 to 1,807 s each on 16 vCPUs (AMD EPYC, Intel Xeon).", "r²SCAN relaxation of the stack in the DFT code, 10 runs (396 atoms): 288 to 1,041 s each on 16 vCPUs (AMD EPYC, Intel Xeon)."]}